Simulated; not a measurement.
{"fragment": "CH3", "formula": "CH3", "covered_by": "CH2CHCH2*, 7 in the cell, or 6.3 a nm²", "face": "CoSi₂(111)", "about": "Part of a network of reactions for the thermal atomic layer deposition of CoSi2 on itself. The slab was cut from the crystal at rev-vdW-DF2's lattice (a = 5.349 Å), and is 10.7 Å thick, with its lowest 50% of atoms held and Si outermost. In rev-vdW-DF2 it had the lowest surface energy of 18 endings of 9 low-index faces that aren't polar, each in its smallest cell, at chemical potentials midway between those of the film's equilibria with its two neighbouring solids. In rev-vdW-DF2's tests of this slab with Cl, CO and an adatom, a finer k-mesh than the energies' moved an energy of adsorption by up to 0.02 eV (1.6%), a wider cell (where the site was the same) by 0.01 eV (1.2%), and more held layers by 0.09 eV (7.5%), where the percentages are of those energies' mean size.", "method": "Plane-wave PAW DFT in our DFT code. rev-vdW-DF2 made the structures and vibrations, from starts that learned potentials proposed, and r²SCAN+rVV10, optB88-vdW and RPBE are single points on those structures. optB88-vdW is close kin to rev-vdW-DF2, so their agreement shows little. RPBE has no dispersion, so it binds large fragments too weakly, to the slab and to each other. A star marks what is adsorbed. Energies are electronic, with no zero-point energy unless they say so. PET-MAD ran with D3 dispersion. The slab is Co36Si72, with its lowest 54 atoms held, in a cell of 1.12 nm² by 30 Å, with a dipole correction. Its k-mesh is 2×2 shifted for structures and 3×3 shifted for energies, which are extrapolated from a Gaussian smearing of 0.2 eV. Each energy had a search for lower electronic states. rev-vdW-DF2's also tested for a magnet, and the other methods have spin only where it found one. In a bond or a structure the slab's atoms are marked (s) and the layer's (l), and z is from the slab's highest atom under the layer alone. Atoms count as bonded within 1.22 times the sum of their covalent radii plus 0.1 Å, and hollows of different stacking aren't told apart. Wavenumbers are with the slab held still, so by the reduced mass the stretch of a bond to one of its atoms is too low, by up to about half where that atom is much the lighter. The layer is held still too, so the stretch of a heavy atom's bond to one of its light atoms can be several times too low. The layer's copies are spectators, and whatever the equation names is added to them. Every structure has that same count, which stay whole on the slab but are arranged anew, and its energy is taken against the layer alone, as its own search arranged it, which needn't be the lowest way. What is added can squeeze the spectators into the rest of a small cell, which can cost more than on a wide face at this coverage. Only a metal atom that is added, bare or in a complex, may bond to spectators, and not if one of its ligands is their like. Any other bond to one counts as another species, and so as another step. Whether such a layer would form, or last at a process's temperature, isn't tested here.", "the_layer_alone_in_rev-vdW-DF2": {"copies_by_their_bonds": {"C to 1 Si": 5, "C to 1 Co; C to 1 Si (×2)": 2}, "it_rebuilds_the_face": "It moves atoms of the slab by up to about 0.9 Å."}, "known_errors": ["Against 9 binding energies of H, O and small molecules on Ru, Rh and Ir, derived from measurements, the mean absolute error was 0.33 eV (29% of the mean size) in rev-vdW-DF2, 0.49 (43%) in r²SCAN+rVV10, 0.33 (29%) in optB88-vdW and 0.29 (25%) in RPBE. In rev-vdW-DF2, all of them were too strong. RPBE's error is mostly that of NH₃ and two alkanes, which it binds too weakly or not at all. In rev-vdW-DF2, 7 differences between them of over 0.2 eV (0.61 on average) were 25% off, and 100% had the right sign. So rev-vdW-DF2 missed our pass mark (0.2 eV and 25%, with differences under 50% off and 85% right in sign). Trends between faces are barely tested. No measured case had a halogen, a precursor or a large ligand, or was on Mo or a compound.", "That check is of clean faces. Among spectators only two values were checked, water's binding among O on Ru and CO's barrier to burning among O on Rh (with 0.44 of a layer, against the measured 0.5), and the mean absolute error was 0.18 eV (20% of the mean size) in rev-vdW-DF2, 0.33 (37%) in r²SCAN+rVV10, 0.18 (21%) in optB88-vdW and 0.27 (30%) in RPBE. These are too few for a pass.", "A lower arrangement may exist. A fragment that is no step's reactant has seldom had such a start.", "Of 161 random states and tops on covered faces, a search twice as long from another seed found one lower by over 0.1 eV for 29 (18%), by 1.12 eV at most, and only a higher one for 25. It found one for 1 of the 2 that had none.", "In 14 random cases with no spin in the narrower cells, VASP's r²SCAN+rVV10 gave the saddles' heights over their two ends within 0.008 eV of this program's on average (1.0% of their mean size), and 0.04 eV at worst."], "search": "The learned potential PET-MAD relaxed 121 starts, and then 64 changes to the lowest. Some were set aside, as two spectators came within bonding distance (21 starts); a spectator broke up (19 starts); a spectator rose out of contact with the slab (7 starts); it bonded to a spectator (2 starts); one of the slab's atoms left its site (2 starts). Another learned potential relaxed the lowest again. DFT relaxed 4 of the proposed structures.", "reaction": "CH3(g) → CH3*", "its_energy_eV": {"covered": {"rev-vdW-DF2": -1.92, "r²SCAN+rVV10": -1.75, "optB88-vdW": -2.05, "RPBE": -1.53, "range": "0.52 eV, 29% of their mean size (0.30 eV without RPBE)", "signs": "agree"}, "clean": {"rev-vdW-DF2": -2.35, "r²SCAN+rVV10": -2.34, "optB88-vdW": -2.32, "RPBE": -1.9}}, "rise_from_the_clean_face_eV": {"rev-vdW-DF2": 0.43, "r²SCAN+rVV10": 0.58, "optB88-vdW": 0.27, "RPBE": 0.37, "range": "0.31 eV, 75% of their mean size (0.31 eV without RPBE)", "signs": "agree"}, "in_rev-vdW-DF2": {"bonded": "C to 1 Si", "bonded_on_the_clean_face": "C to 1 Si", "bonds_to_the_slab_Å": {"C1–Si(s)": [1.89]}, "own_bonds_Å": {"C1–H2": 1.1, "C1–H3": 1.1, "C1–H4": 1.09}, "bader_charge_e": -0.66, "bader_charges_e": {"C1": -0.7, "H2": 0.03, "H3": 0.0, "H4": 0.01}, "work_function_eV": {"the_layer_alone": 4.17, "with_it": 4.24}, "to_the_nearest_spectators_Å": ["H4–H(l) 1.85", "H3–H(l) 1.91", "H4–H(l) 1.98"], "structure_Å": "C1 0.00 0.00 1.79; H2 0.80 -0.66 2.13; H3 -0.94 -0.31 2.26; H4 0.23 1.01 2.14; Si(s) -0.10 0.00 -0.10; H(l) 0.78 2.78 2.14; H(l) -1.05 -2.18 1.86; H(l) -1.40 1.66 3.04"}, "notes_on_the_results": {"doubts": ["CH3*, with the layer, moves an atom of the slab by about 0.95 Å, so it doesn't simply lie on the face as that was cut."]}, "run_times": ["a search for a fragment's layers with the learned potential PET-MAD (196 atoms): 9,457 s on 16 vCPUs (AMD EPYC).", "anneals by molecular dynamics, and relaxations with a learned potential, and not DFT (164 atoms): 122 s on one shared H100.", "relaxations with a learned potential, and not DFT, 2 runs (164 to 168 atoms): 2 s each on one shared H100.", "rev-vdW-DF2 relaxation of a slab in our DFT code, 9 runs (164 to 168 atoms): 166 to 260 s each on 16 vCPUs (AMD EPYC, Intel Xeon).", "rev-vdW-DF2 single point on a slab in our DFT code, with a search for lower electronic states, 3 runs (164 to 168 atoms): 62 to 554 s each on 16 vCPUs (AMD EPYC, Intel Xeon).", "a search for a fragment's poses with the learned potential PET-MAD (112 atoms): 199 s on 16 vCPUs (AMD EPYC).", "a search for a fragment's poses among spectators with the learned potential PET-MAD (168 atoms): 2,486 s on 16 vCPUs (Intel Xeon).", "r²SCAN+rVV10 single point on a slab in our DFT code, with a search for lower electronic states, 2 runs (164 to 168 atoms): 214 to 289 s each on 16 vCPUs (AMD EPYC).", "optB88-vdW single point on a slab in our DFT code, with a search for lower electronic states, 2 runs (164 to 168 atoms): 96 to 151 s each on 16 vCPUs (AMD EPYC, Intel Xeon).", "RPBE single point on a slab in our DFT code, with a search for lower electronic states, 2 runs (164 to 168 atoms): 58 to 72 s each on 16 vCPUs (AMD EPYC).", "rev-vdW-DF2 force constants of an adsorbate by finite differences in our DFT code (168 atoms): 715 s on 16 vCPUs (Intel Xeon)."]}